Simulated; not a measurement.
{"material": "amorphous B₀.₇Hf₀.₃O₁N₀.₄₃ on GaN", "family": "amorphous insulators on GaN and silicon carbide", "design": {"channel": "GaN", "host": "B", "guest": "Hf", "share": 0.3, "nitrogen": 0.3}, "what": "one cell of amorphous B₀.₇Hf₀.₃O₁N₀.₄₃", "formula": "Hf15B35N21O51", "method": "Quenched from the melt with the learned potential PET-MAD, which also gave the vibrations, and relaxed with its cell in r²SCAN (our DFT code). The gap with vibrations is from one snapshot, so its difference from the gap at rest is noisy. A gap is at Γ. It passes over one filled level for every 20 anions, and up to as many empty ones that are spread over fewer than ten atoms. The optical permittivity is from r²SCAN in VASP.", "check_against_measurements": {"summary": "Barriers for holes were compared with 18 photoemission values from three groups, mostly of simple oxides on GaN. A change of insulator within one group's values was 0.63 eV off, against 1.03 eV for predicting no change, but among the metal oxides alone it was hardly better than predicting no change. Barriers for electrons failed the same check (1.6 eV off, no better than no change), and oxynitrides, the interface's own dipole and the other properties are unchecked.", "properties": {"barrier for holes": {"bar": "missed, with an error in a change of 0.63 eV, where 0.5 was allowed and predicting no change gives 1.03", "least_change_taken_as_resolved": "0.65 eV"}}, "failed": {"barrier for electrons": "an error in a change of 1.63 eV, against a bar of 0.50 and 1.60 for predicting no change"}}, "known_limit": "Against 12 measured cases on GaN and SiC, ten of this method's conduction edges were within about 0.8 eV, as often high as low. MgO's was about 3 eV too low, and that of an oxide of Al and Ti 1.5 eV too high. So a change in the barrier for electrons between insulators was no better than predicting none.", "caveats": ["By our own rule, a cell is partly crystallised if its cations' strongest Bragg peak is over half a perfect crystal's. Glassy ones have 0.15 to 0.4 of it, and some lie between.", "The hybrid's gaps of these glasses can miss those of real films by about 2 eV either way. Silica's is 9.9 eV against a measured 8.9 (Afanas'ev and Stesmans, 2000), and MgO's barriers on GaN are 2.3 eV for holes and 0.1 for electrons, against a measured 1.2 and 2.8 (Supardan and colleagues, 2019)."], "quench_ps": 14.1, "partly_crystallised": false, "density_g_cm3": 4.491, "optical_permittivity_zz": 3.214, "gap_ev": {"r2scan": 4.174, "hse06": 4.972, "dielectric_dependent_pbe0": 6.285, "dielectric_dependent_pbe0_with_vibrations": 6.46}, "cations": {"B": {"anions_around": 2.943, "median_bond_angstrom": 1.399}, "Hf": {"anions_around": 6.0, "median_bond_angstrom": 2.119}}, "largest_force_left_ev_angstrom": 0.056, "structure_from_learned_potential": {"lattice_angstrom": [[11.654, 0.0, 0.0], [0.0, 11.654, 0.0], [0.0, 0.0, 11.654]], "sites_fractional": [["O", 0.0477, 0.7531, 0.4343], ["Hf", 0.0326, 0.0264, 0.0841], ["O", 0.6606, 0.6325, 0.2185], ["Hf", 0.2984, 0.9318, 0.6964], ["Hf", 0.9714, 0.7703, 0.271], ["B", 0.7833, 0.0786, 0.3439], ["B", 0.4672, 0.6032, 0.9541], ["O", 0.2903, 0.779, 0.2931], ["N", 0.5445, 0.5874, 0.0512], ["O", 0.6651, 0.0964, 0.3161], ["B", 0.6088, 0.4293, 0.6395], ["B", 0.7049, 0.5502, 0.5933], ["Hf", 0.3222, 0.9439, 0.2426], ["B", 0.8843, 0.7104, 0.0071], ["O", 0.294, 0.8075, 0.8306], ["O", 0.2607, 0.5718, 0.4452], ["B", 0.5566, 0.9832, 0.6588], ["O", 0.1092, 0.9747, 0.4321], ["B", 0.9806, 0.5477, 0.851], ["O", 0.4668, 0.9364, 0.3277], ["O", 0.8686, 0.1191, 0.2761], ["B", 0.8079, 0.2406, 0.6609], ["B", 0.2209, 0.3028, 0.9741], ["Hf", 0.5781, 0.9329, 0.2006], ["B", 0.1118, 0.2557, 0.1601], ["B", 0.0579, 0.429, 0.5456], ["B", 0.7108, 0.5257, 0.2133], ["Hf", 0.0374, 0.8923, 0.5611], ["O", 0.8874, 0.9918, 0.0194], ["O", 0.3052, 0.3862, 0.9492], ["O", 0.3999, 0.1678, 0.9861], ["O", 0.1229, 0.4323, 0.641], ["B", 0.7657, 0.3583, 0.2948], ["O", 0.6026, 0.7055, 0.798], ["O", 0.1272, 0.0713, 0.9495], ["N", 0.0992, 0.3881, 0.4384], ["O", 0.5295, 0.7741, 0.1505], ["B", 0.9033, 0.552, 0.6179], ["O", 0.0414, 0.1454, 0.7772], ["N", 0.442, 0.0013, 0.1092], ["N", 0.8625, 0.8344, 0.5499], ["O", 0.3625, 0.0087, 0.8627], ["B", 0.4327, 0.1226, 0.0918], ["B", 0.9008, 0.2087, 0.2041], ["B", 0.5799, 0.668, 0.139], ["B", 0.4156, 0.2927, 0.3923], ["N", 0.4924, 0.5375, 0.8484], ["Hf", 0.6857, 0.839, 0.8419], ["O", 0.3165, 0.5166, 0.1747], ["O", 0.8109, 0.1905, 0.5621], ["N", 0.2095, 0.2787, 0.09], ["O", 0.275, 0.8559, 0.0928], ["O", 0.2527, 0.6069, 0.7964], ["O", 0.5562, 0.3406, 0.6917], ["B", 0.411, 0.1134, 0.8812], ["O", 0.5098, 0.2202, 0.3748], ["B", 0.0547, 0.6374, 0.1236], ["B", 0.0976, 0.2854, 0.3794], ["Hf", 0.4639, 0.3632, 0.846], ["O", 0.7016, 0.4308, 0.5638], ["N", 0.9112, 0.6398, 0.9075], ["O", 0.363, 0.358, 0.3075], ["N", 0.8306, 0.3108, 0.1978], ["O", 0.372, 0.2947, 0.4977], ["O", 0.0464, 0.9015, 0.1998], ["B", 0.8073, 0.9086, 0.0521], ["O", 0.8281, 0.8328, 0.341], ["O", 0.7606, 0.4767, 0.3076], ["N", 0.3698, 0.6791, 0.965], ["N", 0.5981, 0.5516, 0.6604], ["O", 0.1058, 0.9593, 0.7129], ["O", 0.4481, 0.2023, 0.1721], ["B", 0.8854, 0.6681, 0.7922], ["O", 0.949, 0.4751, 0.5439], ["N", 0.8069, 0.2826, 0.7619], ["N", 0.8039, 0.8041, 0.9857], ["B", 0.8291, 0.8898, 0.4441], ["B", 0.8251, 0.7406, 0.612], ["O", 0.2983, 0.0917, 0.6438], ["O", 0.2168, 0.0704, 0.2905], ["B", 0.1099, 0.1545, 0.871], ["O", 0.2207, 0.824, 0.5776], ["O", 0.6548, 0.9523, 0.7171], ["N", 0.6982, 0.4531, 0.1127], ["O", 0.0847, 0.1744, 0.413], ["Hf", 0.2028, 0.4797, 0.3193], ["B", 0.7786, 0.3566, 0.0927], ["B", 0.5628, 0.6001, 0.7675], ["O", 0.4613, 0.9103, 0.6617], ["Hf", 0.4022, 0.8708, 0.9702], ["B", 0.8027, 0.2992, 0.8748], ["B", 0.2993, 0.6918, 0.8584], ["B", 0.6206, 0.2049, 0.3502], ["N", 0.9525, 0.0425, 0.6129], ["N", 0.8148, 0.0149, 0.4473], ["N", 0.8015, 0.6221, 0.5784], ["Hf", 0.4232, 0.202, 0.631], ["B", 0.137, 0.074, 0.3778], ["O", 0.7357, 0.9377, 0.1389], ["N", 0.9401, 0.6835, 0.1179], ["B", 0.8615, 0.0799, 0.5449], ["N", 0.9424, 0.5783, 0.7304], ["N", 0.1109, 0.6226, 0.2405], ["O", 0.0572, 0.4708, 0.8828], ["O", 0.6971, 0.2933, 0.3632], ["O", 0.5451, 0.0866, 0.6028], ["B", 0.0306, 0.0544, 0.7048], ["Hf", 0.2651, 0.6792, 0.1315], ["O", 0.5662, 0.8918, 0.9461], ["O", 0.52, 0.3819, 0.0221], ["O", 0.1633, 0.2621, 0.8797], ["Hf", 0.2143, 0.7295, 0.4358], ["O", 0.3361, 0.3464, 0.7346], ["O", 0.8306, 0.7581, 0.7383], ["B", 0.5922, 0.4727, 0.0555], ["Hf", 0.3723, 0.3521, 0.1296], ["Hf", 0.2, 0.446, 0.7841], ["O", 0.4705, 0.178, 0.8069], ["O", 0.1263, 0.3124, 0.2642], ["O", 0.1325, 0.6435, 0.0347], ["N", 0.7946, 0.3138, 0.9827], ["N", 0.009, 0.1906, 0.1436]]}, "structure_after_r2scan": {"lattice_angstrom": [[11.211, -0.052, -0.465], [-0.052, 11.514, -0.06], [-0.465, -0.06, 11.953]], "sites_fractional": [["O", 0.9938, 0.7757, 0.3928], ["Hf", 0.0148, 0.0256, 0.0779], ["O", 0.6993, 0.6493, 0.2065], ["Hf", 0.2833, 0.9117, 0.688], ["Hf", 0.8938, 0.7928, 0.2446], ["B", 0.7951, 0.0866, 0.3429], ["B", 0.4683, 0.597, 0.9594], ["O", 0.2845, 0.7959, 0.2869], ["N", 0.555, 0.5857, 0.0561], ["O", 0.6746, 0.1052, 0.3011], ["B", 0.5968, 0.4229, 0.6541], ["B", 0.6869, 0.545, 0.6002], ["Hf", 0.337, 0.955, 0.237], ["B", 0.8798, 0.701, 0.9975], ["O", 0.2964, 0.7996, 0.8276], ["O", 0.257, 0.5998, 0.4423], ["B", 0.5448, 0.9795, 0.6509], ["O", 0.1041, 0.9778, 0.4185], ["B", 0.9716, 0.5388, 0.8456], ["O", 0.4833, 0.9274, 0.3322], ["O", 0.8864, 0.1217, 0.2852], ["B", 0.8027, 0.2429, 0.671], ["B", 0.2269, 0.3011, 0.9872], ["Hf", 0.6047, 0.9248, 0.2276], ["B", 0.1272, 0.2555, 0.1689], ["B", 0.0568, 0.4327, 0.539], ["B", 0.7479, 0.5377, 0.2028], ["Hf", 0.0181, 0.8996, 0.5391], ["O", 0.852, 0.0092, 0.0118], ["O", 0.3129, 0.3842, 0.9608], ["O", 0.4306, 0.1654, 0.9837], ["O", 0.1125, 0.4148, 0.6417], ["B", 0.7841, 0.3655, 0.2889], ["O", 0.5752, 0.7094, 0.8021], ["O", 0.1257, 0.0624, 0.9634], ["N", 0.1037, 0.3999, 0.4357], ["O", 0.5377, 0.7758, 0.1461], ["B", 0.8944, 0.5518, 0.6097], ["O", 0.0468, 0.1303, 0.7845], ["N", 0.4679, 0.0048, 0.1182], ["N", 0.8328, 0.8377, 0.548], ["O", 0.3596, 0.0027, 0.8666], ["B", 0.4591, 0.1257, 0.094], ["B", 0.9163, 0.2082, 0.2109], ["B", 0.5971, 0.6737, 0.1349], ["B", 0.4285, 0.2912, 0.3984], ["N", 0.492, 0.5272, 0.8584], ["Hf", 0.6784, 0.8412, 0.8312], ["O", 0.3331, 0.5278, 0.1857], ["O", 0.7958, 0.1942, 0.5721], ["N", 0.2228, 0.2826, 0.1013], ["O", 0.2844, 0.8622, 0.0897], ["O", 0.2427, 0.5969, 0.8007], ["O", 0.549, 0.334, 0.7069], ["B", 0.4228, 0.1027, 0.8825], ["O", 0.5231, 0.2175, 0.3829], ["B", 0.0499, 0.6422, 0.1353], ["B", 0.113, 0.293, 0.3823], ["Hf", 0.4685, 0.3455, 0.8609], ["O", 0.6796, 0.4236, 0.572], ["N", 0.9022, 0.6299, 0.8994], ["O", 0.3847, 0.3667, 0.3154], ["N", 0.8489, 0.3127, 0.2012], ["O", 0.3762, 0.2854, 0.495], ["O", 0.012, 0.9005, 0.1877], ["B", 0.8049, 0.9024, 0.0397], ["O", 0.7439, 0.8559, 0.3468], ["O", 0.7886, 0.4859, 0.3003], ["N", 0.3694, 0.6744, 0.969], ["N", 0.5903, 0.546, 0.676], ["O", 0.0935, 0.9394, 0.7098], ["O", 0.4695, 0.212, 0.1716], ["B", 0.873, 0.6611, 0.785], ["O", 0.9474, 0.489, 0.5317], ["N", 0.815, 0.2846, 0.7708], ["N", 0.8119, 0.8043, 0.9678], ["B", 0.789, 0.9, 0.4509], ["B", 0.8026, 0.7394, 0.6075], ["O", 0.2805, 0.0772, 0.6454], ["O", 0.2267, 0.0714, 0.2948], ["B", 0.1125, 0.1433, 0.883], ["O", 0.1877, 0.8172, 0.5574], ["O", 0.6527, 0.9541, 0.708], ["N", 0.7321, 0.4653, 0.1036], ["O", 0.1058, 0.1816, 0.4171], ["Hf", 0.2198, 0.4866, 0.3256], ["B", 0.8054, 0.3609, 0.0927], ["B", 0.5508, 0.595, 0.7772], ["O", 0.4506, 0.9002, 0.6537], ["Hf", 0.4134, 0.8698, 0.9752], ["B", 0.8181, 0.2988, 0.8819], ["B", 0.2962, 0.6851, 0.8605], ["B", 0.6293, 0.2131, 0.3417], ["N", 0.9606, 0.0549, 0.6066], ["N", 0.8164, 0.0251, 0.4475], ["N", 0.7817, 0.6188, 0.5721], ["Hf", 0.4047, 0.1955, 0.6367], ["B", 0.1454, 0.0771, 0.3762], ["O", 0.7659, 0.8945, 0.1471], ["N", 0.9262, 0.6754, 0.1157], ["B", 0.8598, 0.093, 0.5473], ["N", 0.9311, 0.5709, 0.7259], ["N", 0.1201, 0.6224, 0.245], ["O", 0.0489, 0.4583, 0.8809], ["O", 0.7062, 0.3067, 0.35], ["O", 0.5259, 0.0828, 0.5974], ["B", 0.0341, 0.0449, 0.7061], ["Hf", 0.2706, 0.6864, 0.1352], ["O", 0.5783, 0.9046, 0.9424], ["O", 0.54, 0.3787, 0.0303], ["O", 0.1635, 0.2541, 0.8949], ["Hf", 0.1736, 0.7401, 0.3952], ["O", 0.3264, 0.3281, 0.7491], ["O", 0.8145, 0.7532, 0.7315], ["B", 0.6137, 0.4749, 0.0553], ["Hf", 0.391, 0.3659, 0.1394], ["Hf", 0.1904, 0.433, 0.7885], ["O", 0.4773, 0.1629, 0.8051], ["O", 0.1422, 0.3158, 0.2707], ["O", 0.1229, 0.6506, 0.0465], ["N", 0.8182, 0.3108, 0.9885], ["N", 0.0204, 0.1863, 0.1505]]}, "run_times": ["r²SCAN and HSE06 on the channel's crystal in our DFT code (4 atoms): 11 s on 16 vCPUs (Intel Xeon).", "melt, quench and vibrations of the glass with PET-MAD, 6 runs (122 atoms): 2,668 to 2,915 s each on 4 vCPUs (AMD EPYC).", "r²SCAN relaxation of the glass in our DFT code, 6 runs (122 atoms): 206 to 900 s each on 16 vCPUs (AMD EPYC).", "levels of the glass in our DFT code, once with HSE06 and twice with dielectric-dependent PBE0, 6 runs (122 atoms): 377 to 585 s each on 16 vCPUs (AMD EPYC, Intel Xeon).", "melt and quench of the insulator on the channel with PET-MAD, 10 runs (305 atoms): 1,310 to 2,922 s each on 16 vCPUs (AMD EPYC).", "r²SCAN relaxation of the stack in our DFT code, 10 runs (395 atoms): 509 to 1,805 s each on 16 vCPUs (Intel Xeon)."]}